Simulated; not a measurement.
{"formula": "Rb3SnBr6", "space_group": "R-3", "property": "spin–orbit splittings at the band edges", "method": {"name": "r²SCAN with spin–orbit coupling", "program": "dft", "known_error": "In our tests on 11 semiconductors with no atom heavier than tellurium, r²SCAN's split-off energies were typically 5% under the measured ones (in Carrier and Wei, arXiv:cond-mat/0403409), while its gaps are usually too narrow, and its spin splittings have had only one test against measurement (Sakano et al., arXiv:1205.3005)."}, "notes": ["The bands, and so the gap, were made self-consistent with spin–orbit coupling, with no atom moved.", "The crystal has an inversion, which with time reversal keeps every level twofold, so no band's spins are split.", "Coordinates of k are in the reciprocal axes of the conventional cell."], "caution": "The crystal's structure or ground state is in some doubt; see the notes after the results.", "structure": {"cell": {"a": 13.153, "c": 15.337}, "sites": [["Rb", "18f", 0.0158, 0.3897, 0.2527], ["Sn", "3a", 0, 0, 0], ["Sn", "3b", 0, 0, 0.5], ["Br", "18f", 0.023, 0.195, 0.3892], ["Br", "18f", 0.0392, 0.8605, 0.8998]], "relaxed_in": "r²SCAN+rVV10", "starting_structure": "a calculated one from the Alexandria database"}, "values": {"r²SCAN_gap_without_the_coupling_eV": 0.53, "r²SCAN_gap_with_the_coupling_eV": 0.52, "valence_top_at": "zone-boundary point k = (0, 1, 0.5)", "conduction_bottom_at": "Γ", "valence_spin_splitting_meV": 0, "valence_spin_splitting_coefficient_α_eV_Å": 0, "conduction_spin_splitting_meV": 0, "conduction_spin_splitting_coefficient_α_eV_Å": 0}, "ground_state": {"method": "r²SCAN+rVV10", "program": "dft", "energy_above_hull_meV_per_atom": 48, "magnetic_order": "none"}, "notes_on_the_results": {"notes": ["Without the coupling, neither edge is a threefold level that lies clear of the other bands, so no split-off energy is given.", "The remaining notes are on the crystal's structure and ground state.", "At its size, the gap in r²SCAN+rVV10 is typically 20 to 40% too narrow, by our tests, and can be under half the real one."]}, "run_times": {"this_property": ["r²SCAN single point (20 atoms, 3×3×3 k-mesh): 20 s on 4 vCPUs (Intel Xeon).", "r²SCAN single point (20 atoms, 54 k-points): 5 s on 16 vCPUs (AMD EPYC).", "r²SCAN single point with band energies, 2 runs (20 atoms, 32 k-points): 5 s (bands at 14 k-points) and 27 s (bands at 32 k-points) on 16 vCPUs.", "r²SCAN+SOC single point with band energies (20 atoms, 3×3×3 k-mesh, with a search for the band edges over many further k-points): 12 s on 16 vCPUs (AMD EPYC).", "Together these used 14 vCPU-minutes."]}}